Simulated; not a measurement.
{"formula": "Nb4MoIr5", "space_group": "P4/mmm", "property": "orbital make-up of the electronic states", "method": {"name": "r²SCAN, with Löwdin's projections of the states", "program": "our DFT code", "known_error": "In our tests on 61 crystals, our DFT code and VASP agreed within 0.05 eV on a centre and 1 point on a share nine times in ten, but another choice of orbitals often changes a share by 10 to 60% of itself, and typically moves a centre by 0.1 eV, or by 0.3 for an early metal's d and 0.7 for a metal's p."}, "notes": ["Our DFT code projects the states on free atoms' orbitals, made orthogonal by Löwdin's method, and our own script averages over energy, so counts and shares are approximate.", "A shell's centre is the mean energy of the middle 80% of its filled states, over all its element's atoms, and its marks are the means around their 10% and 90% points. Its count includes its share of the bonds, so a formally empty shell has one too.", "Energies are from the Fermi level, and states are counted down to −12 eV, or −17 for Nb 4d and Mo 4d. A shell may have gaps between its marks, so its centre is a mean and needn't be a level. Weight in a distant band can pull a mark far out, and the centre too.", "Densities of states are of both spins, and are converged to about 5%, except beside narrow peaks and in dips. Those at the Fermi level are averaged over about 0.1 eV, so beside a steep edge they take in its tail.", "The rest of the states lies in shells that aren't named, such as most elements' outer s, or in no orbital, as between the atoms. Most metals' empty p shells aren't projected on, so their neighbours' counts and shares take in part of that weight.", "These states are calculated without spin–orbit coupling, which would split Ir 5d."], "structure": {"cell": {"a": 2.835, "c": 19.425}, "sites": [["Nb", "2g", 0, 0, 0.1991], ["Nb", "2g", 0, 0, 0.3995], ["Mo", "1a", 0, 0, 0], ["Ir", "1d", 0.5, 0.5, 0.5], ["Ir", "2h", 0.5, 0.5, 0.0958], ["Ir", "2h", 0.5, 0.5, 0.2993]], "relaxed_in": "r²SCAN", "starting_structure": "a calculated one from the Alexandria database"}, "values": {"filled_shells": {"Nb 4d": {"electrons_per_atom": 4.2, "centre_eV": -2.68, "lower_mark_eV": -5.5, "upper_mark_eV": -0.4}, "Mo 4d": {"electrons_per_atom": 5.1, "centre_eV": -2.98, "lower_mark_eV": -5.7, "upper_mark_eV": -0.6}, "Ir 5d": {"electrons_per_atom": 7.9, "centre_eV": -3.26, "lower_mark_eV": -5.3, "upper_mark_eV": -1.0}}, "states_at_the_fermi_level_per_eV_per_atom": 0.77, "mean_states_per_eV_per_atom_in_ranges_from_the_fermi_level": {"−1.5 to 0 eV": 1.01, "−0.3 to 0 eV": 0.82, "0 to 0.3 eV": 0.71, "0 to 1.5 eV": 0.59}, "shares_at_the_fermi_level_percent": {"Nb 4d": 48, "Ir 5d": 28, "Mo 4d": 11, "the rest": 13}, "states_at_the_fermi_level_per_eV_per_atom_of_its_element": {"Nb 4d": 0.93, "Mo 4d": 0.88, "Ir 5d": 0.42}}, "ground_state": {"method": "r²SCAN", "program": "our DFT code", "energy_above_hull_meV_per_atom": 24, "magnetic_order": "none"}, "notes_on_the_results": {"notes": ["Within 1.5 eV of the Fermi level the density of states, per eV and atom and averaged over about 0.1 eV, is highest (1.21) at −0.90 eV. Within 1.5 eV of the Fermi level it is lowest (0.43) at +0.80 eV."]}, "run_times": {"this_property": ["Our DFT code, r²SCAN single point with density of states (10 atoms, 432 k-points, 2,116-point k-mesh for the density of states): 25 s on 16 vCPUs (AMD EPYC)."]}}